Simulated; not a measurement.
{"formula": "Rb2Mn3Se4", "space_group": "Ibam", "property": "orbital make-up of the electronic states", "method": {"name": "r²SCAN+rVV10, with Löwdin's projections of the states", "program": "our DFT code", "known_error": "In our tests on 61 crystals, our DFT code and VASP agreed within 0.05 eV on a centre and 1 point on a share nine times in ten, but another choice of orbitals often changes a share by 10 to 60% of itself, and typically moves a centre by 0.1 eV, or by 0.3 for an early metal's d and 0.7 for a metal's p."}, "notes": ["Our DFT code projects the states on free atoms' orbitals, made orthogonal by Löwdin's method, and our own script averages over energy, so counts and shares are approximate.", "A shell's centre is the mean energy of the middle 80% of its filled states, over all its element's atoms, and its marks are the means around their 10% and 90% points. Its count includes its share of the bonds, so a formally empty shell has one too.", "Energies are from the valence-band top, and states are counted down to −12 eV, or −17 for Rb 4p and Se 4p. A shell may have gaps between its marks, so its centre is a mean and needn't be a level. Weight in a distant band can pull a mark far out, and the centre too.", "The shares of the highest filled and the lowest empty state are means over any states that are degenerate with them. Those within 0.3 eV can differ, since a flatter band nearby can outweigh that state.", "The rest of the states lies in shells that aren't named, such as most elements' outer s, or in no orbital, as between the atoms. Most metals' empty p shells aren't projected on, so their neighbours' counts and shares take in part of that weight.", "These states are calculated without spin–orbit coupling, which would split Rb 4p and Se 4p.", "The remaining notes are on the crystal's structure and ground state.", "Without a U, the gap in r²SCAN+rVV10 of a compound with moments on an open d shell can be several times too narrow.", "r²SCAN+rVV10 can choose the wrong magnetic order, or give one to a crystal that really has none."], "values": {"filled_shells": {"Rb 4p": {"electrons_per_atom": 6.0, "centre_eV": -10.97, "lower_mark_eV": -11.1, "upper_mark_eV": -10.9}, "Mn 3d": {"electrons_per_atom": 5.4, "centre_eV": -2.49, "lower_mark_eV": -3.7, "upper_mark_eV": -0.6}, "Se 4p": {"electrons_per_atom": 5.1, "centre_eV": -2.32, "lower_mark_eV": -4.0, "upper_mark_eV": -0.5}}, "shares_within_0.3_eV_of_the_valence_band_top_percent": {"Se 4p": 59, "Mn 3d": 37, "the rest": 4}, "shares_within_0.3_eV_of_the_conduction_band_bottom_percent": {"Mn 3d": 77, "Se 4p": 4, "the rest": 19}, "shares_of_the_highest_filled_state_percent": {"Se 4p": 63, "Mn 3d": 33, "the rest": 4}, "shares_of_the_lowest_empty_state_percent": {"Mn 3d": 65, "Se 4p": 6, "the rest": 30}}, "structure": {"cell": {"a": 5.946, "b": 11.679, "c": 14.033}, "sites": [["Rb", "8j", 0.2346, 0.3782, 0], ["Mn", "4a", 0, 0, 0.25], ["Mn", "8g", 0, 0.2601, 0.25], ["Se", "16k", 0.2309, 0.1308, 0.1451]], "relaxed_in": "r²SCAN+rVV10", "starting_structure": "a calculated one from the Materials Project"}, "ground_state": {"method": "r²SCAN+rVV10", "program": "our DFT code", "energy_above_hull_meV_per_atom": 0, "magnetic_order": "antiferromagnetic"}, "notes_on_the_results": {"notes": ["The highest energy at which Rb 4p holds most of the states is −10.82 eV, and the next band begins 6.30 eV above that."]}, "run_times": {"this_property": ["Our DFT code, r²SCAN+rVV10 single point with density of states (18 atoms, 5×5×5 k-mesh, 11×11×11 k-mesh for the density of states, spin-polarised): 11 min on 16 vCPUs (AMD EPYC)."]}}